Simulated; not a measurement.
{"material": "amorphous SiO₂/largely crystalline HfO₂ with an oxide layer of 75% Ti and 25% Pr", "family": "dipole layers between amorphous silica and largely crystalline hafnia", "design": {"dopant": "Ti", "codopant": "Pr", "share": 25}, "added_cations_1e14_per_cm2": {"Pr": 1.81, "Ti": 5.44}, "method": "Learned potentials made this structure. NEP89 quenched the two films, and PET-MAD relaxed them, and then, with every mass set to 25 u, melted the middle of the stack at 5000 K, held it at 3200 K for 4.5 ps, cooled it to 1400 K in 9 ps and then to 100 K, and relaxed it. r²SCAN in our DFT code at 500 eV (PAW, Γ point, dipole correction) then relaxed it for up to 12 steps, towards 0.12 eV/Å. Atoms tagged 0 stayed where the potentials put them, and those tagged 2 moved as one body. The undoped stacks' and crystalline oxides' values were calculated beforehand in our DFT code, with the same PAW files. A threshold shift is the vacuum step of a blank, which is the same stack with a layer of HfO₂, less this stack's. The learned potential is poor for open 4f shells, so it melted La in place of Pr, and only the DFT relaxation tells the two apart. There Pr is trivalent, with its 4f electrons held in the core, so their levels are left out of the gap.", "check_against_measurements": "This method missed its check: for six elements, differences between mean shifts were 0.32 V off, where 0.25 was allowed and predicting no change gives 0.44. That supports a large change's direction, and not its size. The other quantities are unchecked. No measured shift was compared for Pr. Measured with Ti alone, in other stacks: about +0.25 V for 1 nm of its oxide (Maeng et al., Applied Physics Letters 96, 082905, 2010).", "limits": "There is no silicon channel, gate metal or fixed charge, and the layer was put at the interface by hand. The potentials have no explicit long-range electrostatics. PET-MAD's energies favour large dipoles more than r²SCAN's do, so it probably exaggerates differences between layers. The slab's free faces can set its gap. The melt's height is fixed by an assumed volume for each oxide, which the added thickness mostly repeats.", "note": "This is one small glass. Its step scatters from glass to glass by 0.6 to 1.2 V, depending on the layer, so only the mean of many is a prediction. A state's shares are as our DFT code divides it among the atoms, and another division would give other shares.", "caution": "Some of these results are doubtful; see the notes after them.", "zero_of_the_shifts": "The blank only adds HfO₂ to HfO₂, which should shift nothing, yet its vacuum step lies 0.26 ± 0.05 V from that of the stack with no layer, for an unknown cause. So the zero of these shifts is unsure by about that much, and those from the blank were mostly more negative than the measured ones. This layer's mean shift is negative from the blank and positive from the stack with no layer, so the calculation doesn't show which way it moves a threshold.", "threshold_shift_of_all_cells_V": {"mean": -0.144, "standard_error": 0.068, "cells": 127, "mean_from_the_stack_with_no_layer": 0.122}, "r2SCAN": {"vacuum_step_hafnia_less_silica_eV": -2.344, "slab_gap_eV": 2.325, "highest_filled_state_shares": {"Si": 0.04, "O": 0.96, "Hf": 0.0, "Ti": 0.0, "Pr": 0.01}, "lowest_empty_state_shares": {"Si": 0.0, "O": 0.2, "Hf": 0.03, "Ti": 0.77, "Pr": 0.0}, "threshold_shift_V": 1.077, "largest_force_left_eV_per_angstrom": 0.066, "dopants": {"Pr": {"effective_coordination_number": 4.26, "oxygen_bond_angstrom": 2.324, "share_of_its_oxygens_on_Si": 0.71, "share_of_its_oxygens_on_Hf": 0.0}, "Ti": {"effective_coordination_number": 4.16, "oxygen_bond_angstrom": 1.865, "share_of_its_oxygens_on_Si": 0.19, "share_of_its_oxygens_on_Hf": 0.62}}, "Si_O_Si_bridges": 42, "oxygens_on_one_Si": 12, "O_O_bonds": 0}, "structure_from_the_learned_potentials": {"cell_angstrom": [10.5, 10.5, 29.0], "elements": "Si O Si O O O O O O Si O O Si O O O Si O O O Si O O O Si O O O O O Si O Si Si Si Si Si Si O O O O O Si Si O O O Si O O Si O Si Si O O Si O Si O O O O Si O O O O O Si O O O O Hf O O O O Hf O O Hf O Hf Hf O O O O O Hf O Hf O Hf O Hf Hf Hf O Hf O Hf O Hf O Hf O O Hf O O Hf O Hf O O O O O O Hf Hf Hf Hf O O O O Hf O O O O O O O O O Hf O O O Ti Ti O O O O O O Ti Ti O Pr O Ti O O O O O O Ti Pr", "tags": "11010110011110111000000011111010111100011100100100101001100110111001000112222112122212121111211211121212221122211211221112111221122222221111221211111111111111111111111", "positions_angstrom": [[7.041, 0.609, 11.075], [9.596, 3.644, 19.252], [9.562, 9.841, 6.475], [10.465, 6.504, 11.633], [8.583, 8.67, 5.867], [0.357, 1.61, 11.766], [0.458, 5.232, 14.019], [3.155, 3.699, 8.03], [9.185, 4.072, 5.77], [1.643, 4.124, 13.622], [3.143, 10.124, 10.16], [9.212, 1.336, 18.129], [7.82, 8.578, 9.608], [2.905, 9.26, 7.762], [4.22, 7.826, 9.605], [5.496, 3.506, 9.579], [2.886, 8.762, 9.34], [1.441, 1.63, 7.466], [7.373, 2.01, 5.95], [2.531, 6.176, 7.48], [7.741, 3.559, 6.401], [5.068, 5.57, 7.76], [2.299, 7.861, 5.539], [6.284, 1.317, 8.221], [3.764, 0.345, 11.452], [1.345, 2.89, 9.735], [7.696, 10.162, 9.929], [4.753, 3.955, 12.125], [3.052, 7.642, 14.25], [8.574, 0.166, 7.492], [8.984, 7.961, 15.194], [7.752, 3.458, 8.057], [5.286, 7.392, 10.784], [6.757, 2.635, 9.083], [4.877, 4.558, 10.634], [4.084, 8.636, 13.445], [7.122, 0.737, 6.965], [2.515, 6.272, 5.862], [0.587, 4.054, 7.485], [5.395, 0.476, 11.324], [7.392, 2.096, 10.475], [3.532, 5.2, 9.943], [2.121, 0.061, 5.562], [1.067, 1.28, 5.897], [9.788, 5.888, 12.961], [4.037, 5.784, 5.385], [10.129, 0.573, 5.562], [1.512, 8.035, 9.884], [3.575, 5.255, 8.314], [0.416, 9.106, 6.987], [6.174, 2.773, 14.253], [7.108, 8.424, 6.566], [5.8, 5.862, 10.76], [5.492, 5.781, 6.199], [1.964, 9.177, 6.436], [6.721, 8.092, 10.683], [9.04, 7.04, 13.847], [1.657, 3.068, 8.202], [7.347, 8.009, 8.125], [1.564, 2.485, 11.263], [9.332, 8.066, 9.856], [6.373, 9.893, 6.406], [4.598, 7.733, 12.196], [8.815, 4.601, 12.744], [0.149, 7.968, 10.843], [0.985, 2.749, 5.188], [1.237, 5.369, 5.314], [0.16, 9.09, 11.966], [6.233, 7.219, 5.933], [6.572, 4.59, 5.873], [0.334, 4.105, 5.885], [8.638, 9.491, 14.871], [2.751, 9.774, 17.752], [2.311, 8.23, 21.992], [0.548, 3.296, 23.807], [4.06, 7.116, 22.279], [5.805, 5.71, 21.793], [0.638, 1.686, 20.168], [6.022, 1.59, 18.04], [7.564, 0.49, 23.744], [5.761, 0.28, 19.659], [4.056, 3.3, 23.805], [0.554, 0.487, 23.75], [4.053, 1.865, 22.28], [1.346, 2.721, 14.381], [0.56, 7.113, 22.285], [9.377, 0.068, 19.621], [7.552, 3.299, 23.803], [6.804, 3.809, 17.102], [7.502, 1.618, 20.189], [0.413, 6.709, 20.216], [5.293, 9.17, 14.357], [9.302, 4.449, 23.38], [9.658, 5.872, 17.794], [5.709, 5.452, 19.675], [2.298, 0.453, 21.795], [1.735, 1.814, 16.113], [6.38, 5.333, 14.133], [7.83, 2.703, 18.557], [2.302, 4.448, 23.38], [2.487, 0.406, 19.613], [5.804, 2.981, 21.985], [9.188, 5.547, 19.733], [4.052, 5.74, 23.746], [0.55, 1.863, 22.278], [4.066, 8.548, 23.807], [0.78, 8.975, 17.383], [9.306, 9.021, 18.066], [5.805, 4.45, 23.374], [7.559, 8.549, 23.805], [5.81, 8.233, 21.984], [7.486, 8.182, 18.328], [7.55, 9.63, 19.808], [9.303, 5.709, 21.799], [4.842, 3.093, 17.257], [0.742, 9.758, 19.367], [9.313, 9.701, 23.376], [9.313, 8.231, 21.992], [8.745, 2.134, 14.452], [1.716, 4.503, 19.225], [4.192, 7.226, 16.588], [0.564, 8.546, 23.812], [5.813, 9.248, 18.026], [6.729, 5.622, 16.144], [3.968, 8.285, 18.276], [7.555, 1.865, 22.274], [5.812, 9.698, 23.375], [4.509, 4.166, 18.871], [4.002, 6.795, 19.983], [5.807, 0.456, 21.793], [7.551, 5.742, 23.752], [7.56, 7.116, 22.279], [4.056, 0.49, 23.749], [2.301, 2.977, 21.995], [9.308, 0.456, 21.789], [2.296, 5.705, 21.797], [2.139, 1.865, 18.146], [4.124, 1.578, 20.151], [7.687, 6.956, 20.035], [3.369, 9.982, 12.798], [0.554, 5.738, 23.757], [2.311, 9.698, 23.381], [4.078, 9.571, 19.924], [9.302, 2.983, 21.987], [1.639, 3.92, 12.046], [10.448, 5.195, 16.327], [8.016, 3.65, 14.117], [2.022, 7.394, 18.33], [7.713, 0.382, 12.522], [1.716, 5.716, 16.282], [7.386, 4.39, 19.746], [3.029, 1.78, 11.53], [0.869, 0.033, 16.024], [3.221, 6.251, 15.455], [5.02, 4.146, 13.911], [8.625, 4.794, 15.549], [6.718, 0.328, 14.615], [4.743, 4.769, 15.94], [2.098, 6.176, 19.718], [10.41, 7.714, 15.958], [7.753, 7.45, 16.22], [3.696, 2.082, 15.979], [0.454, 3.417, 16.89], [6.229, 6.462, 18.019], [3.093, 4.74, 14.089], [0.78, 3.021, 18.809], [10.159, 0.27, 13.32]]}, "structure_after_r2SCAN": {"cell_angstrom": [10.5, 10.5, 29.0], "elements": "Si O Si O O O O O O Si O O Si O O O Si O O O Si O O O Si O O O O O Si O Si Si Si Si Si Si O O O O O Si Si O O O Si O O Si O Si Si O O Si O Si O O O O Si O O O O O Si O O O O Hf O O O O Hf O O Hf O Hf Hf O O O O O Hf O Hf O Hf O Hf Hf Hf O Hf O Hf O Hf O Hf O O Hf O O Hf O Hf O O O O O O Hf Hf Hf Hf O O O O Hf O O O O O O O O O Hf O O O Ti Ti O O O O O O Ti Ti O Pr O Ti O O O O O O Ti Pr", "tags": "11010110011110111000000011111010111100011100100100101001100110111001000112222112122212121111211211121212221122211211221112111221122222221111221211111111111111111111111", "positions_angstrom": [[7.174, 0.661, 11.024], [9.704, 3.921, 19.25], [9.562, 9.841, 6.475], [10.577, 6.637, 11.595], [8.583, 8.67, 5.867], [0.528, 1.792, 11.883], [0.639, 5.453, 13.975], [3.155, 3.699, 8.03], [9.185, 4.072, 5.77], [1.812, 4.331, 13.578], [3.322, 10.225, 10.1], [9.347, 1.62, 18.102], [7.89, 8.601, 9.576], [2.905, 9.26, 7.762], [4.316, 7.892, 9.596], [5.5, 3.497, 9.589], [2.989, 8.839, 9.338], [1.441, 1.63, 7.466], [7.373, 2.01, 5.95], [2.531, 6.176, 7.48], [7.741, 3.559, 6.401], [5.068, 5.57, 7.76], [2.299, 7.861, 5.539], [6.284, 1.317, 8.221], [3.9, 0.45, 11.405], [1.378, 2.924, 9.745], [7.734, 10.189, 9.869], [4.866, 4.07, 12.125], [3.163, 7.8, 14.224], [8.574, 0.166, 7.492], [9.103, 8.161, 15.146], [7.752, 3.458, 8.057], [5.39, 7.446, 10.756], [6.762, 2.644, 9.064], [4.931, 4.611, 10.601], [4.22, 8.748, 13.39], [7.122, 0.737, 6.965], [2.515, 6.272, 5.862], [0.587, 4.054, 7.485], [5.544, 0.556, 11.386], [7.477, 2.148, 10.429], [3.564, 5.231, 9.944], [2.121, 0.061, 5.562], [1.067, 1.28, 5.897], [9.932, 6.057, 12.943], [4.037, 5.784, 5.385], [10.129, 0.573, 5.562], [1.622, 8.153, 9.916], [3.575, 5.255, 8.314], [0.416, 9.106, 6.987], [6.314, 2.921, 14.248], [7.108, 8.424, 6.566], [5.867, 5.906, 10.668], [5.492, 5.781, 6.199], [1.964, 9.177, 6.436], [6.845, 8.113, 10.706], [9.174, 7.213, 13.82], [1.657, 3.068, 8.202], [7.347, 8.009, 8.125], [1.71, 2.615, 11.273], [9.428, 8.156, 9.798], [6.373, 9.893, 6.406], [4.718, 7.777, 12.185], [8.989, 4.747, 12.738], [0.231, 8.098, 10.81], [0.985, 2.749, 5.188], [1.237, 5.369, 5.314], [0.215, 9.218, 11.931], [6.233, 7.219, 5.933], [6.572, 4.59, 5.873], [0.334, 4.105, 5.885], [8.732, 9.686, 14.839], [2.83, 10.05, 17.702], [2.399, 8.488, 21.95], [0.636, 3.554, 23.765], [4.148, 7.374, 22.237], [5.893, 5.967, 21.751], [0.728, 1.947, 20.138], [6.14, 1.844, 18.026], [7.652, 0.747, 23.702], [5.857, 0.526, 19.616], [4.144, 3.558, 23.764], [0.642, 0.745, 23.708], [4.142, 2.123, 22.239], [1.496, 2.961, 14.378], [0.648, 7.371, 22.244], [9.461, 0.329, 19.575], [7.64, 3.557, 23.761], [6.977, 4.014, 17.021], [7.614, 1.861, 20.153], [0.507, 6.969, 20.179], [5.417, 9.282, 14.302], [9.39, 4.707, 23.338], [9.759, 6.113, 17.756], [5.817, 5.732, 19.612], [2.386, 0.711, 21.753], [1.845, 2.051, 16.093], [6.573, 5.472, 14.08], [7.945, 2.97, 18.538], [2.39, 4.706, 23.338], [2.568, 0.662, 19.576], [5.892, 3.238, 21.943], [9.281, 5.82, 19.687], [4.14, 5.998, 23.705], [0.638, 2.12, 22.236], [4.154, 8.806, 23.765], [0.857, 9.238, 17.328], [9.384, 9.308, 18.006], [5.893, 4.708, 23.332], [7.647, 8.807, 23.763], [5.898, 8.491, 21.942], [7.577, 8.437, 18.268], [7.638, 9.877, 19.764], [9.391, 5.967, 21.758], [4.997, 3.343, 17.196], [0.824, 10.014, 19.327], [9.401, 9.959, 23.334], [9.401, 8.488, 21.95], [8.884, 2.269, 14.403], [1.831, 4.762, 19.174], [4.288, 7.45, 16.6], [0.652, 8.804, 23.771], [5.896, 9.492, 18.001], [6.907, 5.829, 16.078], [4.036, 8.562, 18.226], [7.643, 2.123, 22.232], [5.901, 9.956, 23.334], [4.652, 4.435, 18.788], [4.094, 7.053, 19.93], [5.895, 0.714, 21.751], [7.639, 5.999, 23.71], [7.648, 7.374, 22.238], [4.144, 0.747, 23.707], [2.389, 3.235, 21.953], [9.396, 0.714, 21.747], [2.384, 5.962, 21.755], [2.213, 2.111, 18.121], [4.209, 1.835, 20.108], [7.768, 7.218, 19.999], [3.485, 10.073, 12.732], [0.642, 5.996, 23.715], [2.399, 9.956, 23.339], [4.155, 9.828, 19.888], [9.39, 3.241, 21.945], [1.838, 4.077, 12.01], [10.583, 5.44, 16.287], [8.175, 3.806, 14.093], [2.088, 7.67, 18.291], [7.933, 0.461, 12.43], [1.857, 5.926, 16.28], [7.482, 4.65, 19.703], [3.183, 1.896, 11.481], [0.964, 0.27, 15.939], [3.366, 6.447, 15.442], [5.177, 4.316, 13.883], [8.807, 4.987, 15.496], [6.835, 0.501, 14.404], [4.915, 5.024, 15.896], [2.19, 6.441, 19.662], [10.533, 7.945, 15.918], [7.891, 7.655, 16.172], [3.802, 2.344, 15.971], [0.563, 3.664, 16.868], [6.393, 6.681, 17.952], [3.253, 4.932, 14.078], [0.872, 3.281, 18.768], [10.299, 0.375, 13.343]]}, "notes_on_the_results": {"known_limit": "Where our DFT code holds a lanthanide's 4f shell in the core, it uses pslibrary's PAW files with an added f projector. That projector was set by agreement with VASP, so a repeat in VASP isn't wholly independent. "}, "run_times": ["melt and quench of 2 cells with the learned potential PET-MAD, 64 runs (167 atoms): 2,218 to 6,392 s each on 4 vCPUs (AMD EPYC, Intel Xeon).", "r²SCAN relaxation in our DFT code, 128 runs (167 atoms): 130 to 1,013 s each on 16 vCPUs (AMD EPYC, Intel Xeon).", "HSE06 single point in our DFT code, 4 runs (167 atoms): 500 to 757 s each on 16 vCPUs (AMD EPYC)."]}